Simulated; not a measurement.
{"material": "amorphous Fe₅₈B₃₅Co₇", "nominal_atomic_percent": {"B": 35.0, "Co": 7.0, "Fe": 58.0}, "how_its_cells_were_made": "The learned potential PET-OMat-S 1.0 cooled 4 melts of about 100 atoms (starting temperature 2500 K) at 67 to 69 K/ps, with its pressure corrected to DFT's, to 45% of their starting temperature, and then to 300 K in a few ps. VASP, in r²SCAN at one k-point, with collinear spin from a ferromagnetic start, then relaxed each glass's atoms and volume at 0 K. So fast a quench leaves more disorder than a real glass has, and the composition may really crystallise or unmix.", "cell": "Number 1 of 4. One cell's values scatter about the glass's.", "atoms_in_the_cell": {"B": 35, "Co": 7, "Fe": 58}, "structure": {"method": "A learned potential's quench, relaxed in r²SCAN by VASP.", "cubic_cell_side_angstrom": 9.777, "positions_angstrom": {"B": [[7.97, 1.1, 5.25], [4.83, 2.72, 7.66], [1.95, 2.89, 9.59], [8.39, 5.59, 8.59], [2.17, 5.03, 7.31], [4.92, 5.88, 9.03], [9.7, 1.35, 7.91], [1.17, 8.68, 3.93], [2.48, 9.55, 0.83], [4.53, 9.76, 4.59], [6.78, 4.2, 6.54], [4.4, 1.32, 3.04], [1.32, 5.47, 4.17], [2.26, 7.96, 1.75], [8.13, 2.58, 1.55], [3.28, 8.05, 0.29], [6.48, 7.16, 6.0], [9.41, 1.4, 0.91], [8.56, 5.54, 1.97], [2.55, 4.09, 0.88], [8.16, 7.92, 6.22], [2.42, 2.03, 2.99], [3.25, 2.55, 6.72], [1.64, 8.23, 7.08], [4.19, 5.34, 4.67], [1.69, 2.5, 5.67], [7.82, 7.0, 4.77], [7.35, 0.58, 3.69], [0.58, 9.32, 8.02], [9.19, 3.85, 2.45], [8.6, 8.32, 1.69], [4.83, 7.7, 9.25], [6.78, 3.44, 0.62], [6.53, 0.49, 0.47], [0.14, 2.72, 9.29]], "Co": [[8.82, 6.77, 0.38], [0.97, 2.74, 1.58], [4.94, 5.65, 2.78], [8.15, 0.01, 7.3], [3.13, 9.1, 8.37], [2.78, 4.19, 5.53], [3.36, 1.73, 4.79]], "Fe": [[1.21, 0.92, 9.5], [6.81, 1.99, 6.97], [1.1, 0.97, 4.18], [5.92, 1.6, 4.58], [7.08, 4.14, 2.63], [8.67, 4.21, 0.36], [5.97, 9.57, 8.41], [1.15, 7.89, 9.73], [0.95, 5.15, 9.1], [8.75, 1.99, 3.43], [2.7, 8.91, 5.36], [4.64, 7.66, 1.88], [0.09, 9.34, 5.87], [2.98, 6.64, 8.29], [0.26, 7.21, 2.67], [4.56, 0.0, 0.75], [4.84, 7.49, 4.5], [8.05, 5.76, 6.54], [3.39, 2.11, 1.24], [5.03, 3.49, 5.87], [6.58, 9.23, 5.47], [2.62, 6.53, 5.89], [7.19, 6.99, 2.74], [9.56, 7.33, 7.73], [3.14, 6.03, 0.89], [7.85, 1.86, 9.3], [5.79, 9.35, 2.96], [2.82, 4.33, 2.94], [6.89, 7.26, 8.17], [4.59, 0.82, 6.64], [0.45, 4.71, 6.08], [8.66, 3.61, 7.71], [7.9, 3.44, 5.1], [9.53, 2.06, 6.02], [3.54, 4.18, 8.67], [8.67, 8.8, 3.84], [8.74, 9.25, 9.48], [2.63, 6.95, 3.51], [0.36, 7.12, 5.24], [3.06, 9.55, 2.98], [6.33, 4.34, 8.5], [4.89, 3.43, 3.52], [4.7, 8.1, 6.87], [6.08, 1.91, 1.96], [8.93, 5.37, 3.97], [4.96, 5.73, 6.75], [4.81, 4.13, 0.99], [6.64, 5.72, 0.71], [7.97, 0.42, 1.8], [6.37, 5.41, 4.71], [1.42, 3.12, 7.66], [0.65, 9.62, 1.98], [6.69, 8.25, 0.68], [3.36, 1.61, 8.62], [0.91, 5.22, 1.81], [5.48, 2.11, 9.39], [1.87, 0.81, 6.86], [0.87, 3.41, 3.99]]}}, "density": {"method": "The volume that VASP's r²SCAN gave after the learned potential's quench.", "known_error": "Against 31 measured amorphous metals it was 3% high on average, and its root-mean-square error in a change was 9%.", "g_per_cm3": 7.16}}